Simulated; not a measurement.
{"formula": "AmSi2O2N2", "space_group": "P1", "property": "effective masses", "method": {"name": "r²SCAN without spin–orbit coupling or phonons, as the bare bands' conductivity masses, averaged over each edge's carriers at 300 K", "program": "The DFT code and BoltzTraP2 26.3.1"}, "notes": ["A carrier's mass is the harmonic mean over directions.", "The distance to the next band is the least at one k-point, among the states within 0.1 eV of the edge.", "A density-of-states mass is that of one band with both spins which would hold as many carriers.", "The moments are held in their order, which a real crystal may have lost at 300 K. Another order, even of nearly the same energy, can halve or double a heavy mass.", "Values are capped at 50 mₑ. A heavier mass is only rough, and the interpolation's noise can make it far too light.", "In reality an actinide's 5f bands are much changed by spin–orbit coupling and by correlation, which are left out, so the figures for any edge that is made of them are only a rough guide.", "Coordinates of k are in the reciprocal axes of the conventional cell.", "The remaining notes are on the crystal's structure and ground state.", "Rough estimates, from structures that learned potentials relaxed, put some other structures of this formula higher, and DFT didn't calculate them.", "Nearly all the compounds of Am from which the hull is built are copies of like elements' compounds, so a missing competing phase is likelier than usual.", "A partly filled 5f shell has several states in r²SCAN, and a calculation can end in one that is up to 0.1 eV per atom above the lowest, with another gap and another ranking of the magnetic orders. In our tests against measurement, r²SCAN bound trivalent americium too weakly, by about 0.8 eV for each Am atom, and tetravalent by 0.4. So it can make americium divalent where it really isn't.", "The ground state's moments on americium are the spins alone, without the orbital moments that spin–orbit coupling brings. In trivalent americium, the usual kind, the orbital moment cancels the spin, so americium may really have no moment.", "r²SCAN puts the filled 5f levels of americium too high and the empty ones too low, so the real gap may be much wider than r²SCAN's.", "With spin–orbit coupling a gap in r²SCAN is usually too narrow, so it needn't be nearer the real one than the gap without.", "r²SCAN can choose the wrong magnetic order, or give one to a crystal that really has none."], "caution": "Some of these results are doubtful; see the notes after them.", "values": {"electron_mass_mₑ": 0.58, "electron_masses_by_direction_mₑ": {"at 2° from the normal to the ab plane": 0.44, "at 8° from a": 0.63, "at 8° from the normal to the ac plane": 0.78}, "electron_density_of_states_mass_mₑ": 0.37, "effective_density_of_conduction_states_at_300_K_per_cm3": 5.6e+18, "conduction_bottom_at": "Γ", "distance_to_the_next_conduction_band_of_its_spin_eV": 0.66, "distance_to_the_conduction_bottom_of_the_other_spin_eV": 0.53, "hole_mass_mₑ": 48, "hole_masses_by_direction_mₑ": {"at 8° from the normal to the ab plane": 23, "at 8° from a": "over 50", "at 2° from the normal to the ac plane": "over 50"}, "hole_density_of_states_mass_mₑ": 22, "effective_density_of_valence_states_at_300_K_per_cm3": 2.6e+21, "valence_top_at": "zone-boundary point k = (0, 0.5, 0)", "distance_to_the_next_valence_band_of_its_spin_eV": 0.0, "distance_to_the_valence_top_of_the_other_spin_eV": "over 3"}, "structure": {"cell": {"a": 7.104, "b": 7.302, "c": 7.253, "alpha": 88.71, "beta": 84.77, "gamma": 75.97}, "sites": [["Am", "1a", 0, 0, 0], ["Am", "1a", 0.0152, 0.0102, 0.5091], ["Am", "1a", 0.5213, 0.8995, 0.7472], ["Am", "1a", 0.5345, 0.9108, 0.2582], ["Si", "1a", 0.1473, 0.3575, 0.1837], ["Si", "1a", 0.2308, 0.3549, 0.7724], ["Si", "1a", 0.3507, 0.552, 0.4373], ["Si", "1a", 0.4349, 0.5556, 0.0235], ["Si", "1a", 0.6494, 0.3481, 0.6853], ["Si", "1a", 0.7398, 0.3527, 0.2733], ["Si", "1a", 0.8442, 0.5615, 0.9309], ["Si", "1a", 0.9327, 0.562, 0.5217], ["O", "1a", 0.2018, 0.1387, 0.2473], ["O", "1a", 0.2012, 0.1424, 0.7586], ["O", "1a", 0.3326, 0.7663, 0.5053], ["O", "1a", 0.3311, 0.7784, 0.0169], ["O", "1a", 0.7329, 0.1345, 0.7545], ["O", "1a", 0.751, 0.1296, 0.2627], ["O", "1a", 0.782, 0.7797, 0.9961], ["O", "1a", 0.8009, 0.7741, 0.5026], ["N", "1a", 0.0158, 0.5213, 0.7413], ["N", "1a", 0.138, 0.5146, 0.364], ["N", "1a", 0.2926, 0.4016, 0.991], ["N", "1a", 0.4171, 0.3894, 0.6131], ["N", "1a", 0.5193, 0.506, 0.2426], ["N", "1a", 0.6348, 0.5131, 0.8583], ["N", "1a", 0.7999, 0.3947, 0.4934], ["N", "1a", 0.9144, 0.4035, 0.1092]], "relaxed_in": "r²SCAN", "starting_structure": "a guess, made by putting other elements into another crystal's structure, with its cell estimated from like compounds, by learned potentials and a fit to DFT's volumes"}, "ground_state": {"method": "r²SCAN", "program": "dft", "energy_above_hull_meV_per_atom": 0, "magnetic_order": "ferromagnetic", "kind_of_order_is_decided_in_this_method": false}, "notes_on_the_results": {"notes": ["Spin–orbit coupling, which is left out, takes much of r²SCAN's gap, so the real masses may be far from these, and even several times lighter.", "The valence band comes within 0.02 eV of its top at Γ too.", "Holes, whose edge lies at the zone-boundary point k = (0, 0.5, 0): 22.6 mₑ at 8° from the normal to the ab plane, 62 at 8° from a and 510 at 2° from the normal to the ac plane, with a harmonic mean of 48.3. Their band comes within 0.02 eV of that edge at Γ, where the gap counts as direct. Their density-of-states mass, that of one band with both spins which would hold as many carriers as all their valleys do, is 21.9 mₑ. At the edge's own wavevector, the next band of its spin lies 0.02 eV lower. Among the states within 0.1 eV of the edge, that vertical distance falls to zero. The other spin's edge lies about 3.75 eV lower.", "The gap of these bands, 0.36 eV, is well under HSE06's, 1.51, so their edges may be other states than the real ones, or have other shapes.", "The remaining notes are on the crystal's structure and ground state.", "The magnetic order is undecided, since the lowest states are too close to rank with confidence.", "The gap depends on the order: in r²SCAN and on the same k-points, another state, with opposed spins and no net moment, has a gap that is 0.13 eV wider."], "on_the_method": {"known_error": "We have no test on magnets or on bands as narrow as its holes', whose masses depend strongly on the functional, and whose real carriers often hop as small polarons."}}, "run_times": {"this_property": ["r²SCAN single point with band energies, 5 runs (28 atoms, 120 k-points, spin-polarised): from 3.7 min (bands at 232 k-points) to 9.8 min (bands at 320 k-points) on 16 vCPUs, summing to 36 min.", "BoltzTraP2, band interpolation and Boltzmann transport (28 atoms, 25 bands, 536 irreducible k-points): 12 s on 4 vCPUs (AMD EPYC).", "Together these used 9.7 vCPU-hours."]}}